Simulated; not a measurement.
{"formula": "Cs2RbHg3F12", "space_group": "C2", "property": "effective masses", "method": {"name": "r²SCAN without spin–orbit coupling or phonons, as the bare bands' conductivity masses, averaged over each edge's carriers at 300 K", "program": "The DFT code and BoltzTraP2 26.3.1"}, "notes": ["A carrier's mass is the harmonic mean over directions.", "The distance to the next band is the least at one k-point, among the states within 0.1 eV of the edge.", "Spin–orbit coupling on its heavy atoms can change the masses markedly.", "The moments are held in their order, which a real crystal may have lost at 300 K. Another order, even of nearly the same energy, can halve or double a heavy mass.", "The remaining notes are on the crystal's structure and ground state.", "The crystal's structure is within 0.1 Å of space group C2/m.", "r²SCAN can choose the wrong magnetic order, or give one to a crystal that really has none."], "caution": "Some of these results are doubtful; see the notes after them.", "structure": {"cell": {"a": 13.65, "b": 8.131, "c": 7.38, "beta": 120.68}, "sites": [["Cs", "4c", 0.1211, 0, 0.3853], ["Rb", "2a", 0, 0.4988, 0], ["Hg", "2b", 0, 0.4976, 0.5], ["Hg", "4c", 0.2498, 0.2495, 0.9994], ["F", "4c", 0.0632, 0.2969, 0.7455], ["F", "4c", 0.0637, 0.6979, 0.7457], ["F", "4c", 0.1407, 0.4967, 0.4776], ["F", "4c", 0.1789, 0.9989, 0.9719], ["F", "4c", 0.2046, 0.3014, 0.2142], ["F", "4c", 0.2047, 0.6977, 0.2147]], "relaxed_in": "r²SCAN", "starting_structure": "a calculated one from the Alexandria database"}, "values": {"electron_mass_mₑ": 4.5, "electron_masses_by_direction_mₑ": {"along b": 1.8, "at 8° from the normal to the bc plane": 15, "at 8° from c": 33}, "electron_density_of_states_mass_mₑ": 5.1, "effective_density_of_conduction_states_at_300_K_per_cm3": 2.9e+20, "distance_to_the_next_conduction_band_of_its_spin_eV": 0.07, "hole_mass_mₑ": 5.4, "hole_masses_by_direction_mₑ": {"along b": 3.1, "at 28° from the normal to the ab plane": 5.0, "at 8° from [10−1]": 36}, "hole_density_of_states_mass_mₑ": 7.1, "effective_density_of_valence_states_at_300_K_per_cm3": 4.8e+20, "distance_to_the_next_valence_band_of_its_spin_eV": 0.0}, "ground_state": {"method": "r²SCAN", "program": "dft", "energy_above_hull_meV_per_atom": 23, "magnetic_order": "antiferromagnetic"}, "notes_on_the_results": {"notes": ["The gap of these bands, 0.23 eV, is well under HSE06's, 1.24, so their edges may be other states than the real ones, or have other shapes.", "The magnetic cell is twice as large as the crystal's primitive cell. That folds the bands, so the next band can be the same one, brought from another wavevector.", "The remaining notes are on the crystal's structure and ground state.", "The crystal's relaxation began in space group R-3m with 18 atoms in the primitive cell, and didn't keep that symmetry.", "The ground state's band edges weren't searched for again with spin–orbit coupling, so its gap with that may be too wide.", "In r²SCAN, a gap as narrow as this crystal's is often half the real one, or less."], "on_the_method": {"known_error": "We have no test on magnets or on bands as narrow as its electrons' and holes', whose masses depend strongly on the functional, and whose real carriers often hop as small polarons."}}, "run_times": {"this_property": ["r²SCAN single point with band energies, 8 runs (36 atoms, 60 k-points, spin-polarised): from 61 s (bands at 1 k-point) to 11 min (bands at 188 k-points) on 16 vCPUs (Intel Xeon), summing to 51 min.", "BoltzTraP2, band interpolation and Boltzmann transport (36 atoms, 16 bands, 437 irreducible k-points): 3 s on 4 vCPUs (AMD EPYC).", "Together these used 14 vCPU-hours."]}}